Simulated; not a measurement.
{"series": "Wet etching by water, with 3 further water molecules: In(OH)₂(H₂O) bound to a metal through O", "what_changes": "the group that leaves", "about": "These values are gathered from the members' own records, and the series may have further members that aren't given here. A pair of members is compared in the methods that have both. The methods disagree on it if two put it in opposite orders, each by more than any stated margin, and it's otherwise too close to tell if one is within that margin. Signs are counted likewise. A percentage is null where the mean size is within the margin. Agreement between methods doesn't show that they're right.", "quantities": [{"quantity": "the free-energy barrier at 25 °C, in kJ/mol, as the largest rise from the separate reactants, their complex or an intermediate", "methods_and_checks": ["Each cluster is a free molecule, whose name gives the bond that breaks after a dash, or as atoms 1 and 2 of its SMILES, and one step's rate isn't a film's etch rate. The functionals' values are def2-TZVPD single points by PySCF 2.15.1, in SMD water unless another continuum is named, on B3LYP-D4's structures, which a learned potential proposed, and with B3LYP-D4's vibrations. Any CCSD(T) is Psi4 1.11's DLPNO, with MP2's correction to the basis limit and ωB97M-V's solvation. The separate reactants are the cluster alone, and the etchant with its waters, each at 1 mol/L but for water, which is pure. Every method's barrier is along the path whose top is the lowest found by ωB97M-V, though it may start from a minimum beside that path, and every method's highest free energy is on that same path, which needn't be the lowest by the other methods. These calculations missed their check against measurements. ωB97M-V's barriers are 13 kJ/mol (17%) off on average for molecules in water, and order 49 of 53 clearly different pairs rightly, but its differences are about as far off as the measured ones are large. Against films' etch rates it's 27 kJ/mol (30%) off for Si, Ge and their compounds, and 44 (54%) too low for metals' oxides. It orders only 24 of 35 clear pairs of films rightly, and wrongly makes nitride faster than silica in dilute HF, and Ge slower than Si in H₂O₂.", "A metal starts with at most four neighbours here, fewer than it has in many solids, and so may react far more easily than its film. Its levels include its uptake of water, which is taken to be fast, so they aren't like for like with a nonmetal's. It can take up only the case's own few waters, which it shares with any second metal, so it may still have too few."], "members": [{"member": "In(OH)₂(H₂O)–OIn(OH)₂(H₂O)", "note": "Hydrolysis. The cluster's form has OH(In) and OH(In)(In) in place of the named form's O(In)(In) and OH₂(In), since none was found that is clearly lower by ωB97M-V.", "ωB97M-V": 31.7, "PBE0-D3(BJ)": 25.1, "r²SCAN-D4": 28.3, "LC-ωPBE-D3(BJ)": 29.1, "ωB97M-V in C-PCM": 32.8}, {"member": "In(OH)₂(H₂O)–OSn(OH)₃", "note": "Hydrolysis.", "ωB97M-V": 48.4, "PBE0-D3(BJ)": 42.5, "r²SCAN-D4": 46.5, "LC-ωPBE-D3(BJ)": 46.7, "ωB97M-V in C-PCM": 41.6}], "agreement": {"margin": 4.0, "all methods": {"on_each_member's_sign": {"agree": 2, "disagree": 0}, "on_each_pair's_order": {"agree": 1, "disagree": 0}}, "PBE0-D3(BJ) against ωB97M-V": {"on_each_member's_sign": {"agree": 2, "disagree": 0}, "on_each_pair's_order": {"agree": 1, "disagree": 0}, "mean_difference": -6.25, "mean_absolute_difference_as_percent_of_the_mean_size": 15.6, "mean_absolute_difference_in_changes_between_members_as_percent_of_their_mean_size": 4.2}, "r²SCAN-D4 against ωB97M-V": {"on_each_member's_sign": {"agree": 2, "disagree": 0}, "on_each_pair's_order": {"agree": 1, "disagree": 0}, "mean_difference": -2.65, "mean_absolute_difference_as_percent_of_the_mean_size": 6.6, "mean_absolute_difference_in_changes_between_members_as_percent_of_their_mean_size": 9.0}, "LC-ωPBE-D3(BJ) against ωB97M-V": {"on_each_member's_sign": {"agree": 2, "disagree": 0}, "on_each_pair's_order": {"agree": 1, "disagree": 0}, "mean_difference": -2.15, "mean_absolute_difference_as_percent_of_the_mean_size": 5.4, "mean_absolute_difference_in_changes_between_members_as_percent_of_their_mean_size": 5.4}, "ωB97M-V in C-PCM against ωB97M-V": {"on_each_member's_sign": {"agree": 2, "disagree": 0}, "on_each_pair's_order": {"agree": 1, "disagree": 0}, "mean_difference": -2.85, "mean_absolute_difference_as_percent_of_the_mean_size": 9.9, "mean_absolute_difference_in_changes_between_members_as_percent_of_their_mean_size": 47.3}}}, {"quantity": "the path's highest free energy above the separate reactants at 25 °C, in kJ/mol", "methods_and_checks": ["Each cluster is a free molecule, whose name gives the bond that breaks after a dash, or as atoms 1 and 2 of its SMILES, and one step's rate isn't a film's etch rate. The functionals' values are def2-TZVPD single points by PySCF 2.15.1, in SMD water unless another continuum is named, on B3LYP-D4's structures, which a learned potential proposed, and with B3LYP-D4's vibrations. Any CCSD(T) is Psi4 1.11's DLPNO, with MP2's correction to the basis limit and ωB97M-V's solvation. The separate reactants are the cluster alone, and the etchant with its waters, each at 1 mol/L but for water, which is pure. Every method's barrier is along the path whose top is the lowest found by ωB97M-V, though it may start from a minimum beside that path, and every method's highest free energy is on that same path, which needn't be the lowest by the other methods. These calculations missed their check against measurements. ωB97M-V's barriers are 13 kJ/mol (17%) off on average for molecules in water, and order 49 of 53 clearly different pairs rightly, but its differences are about as far off as the measured ones are large. Against films' etch rates it's 27 kJ/mol (30%) off for Si, Ge and their compounds, and 44 (54%) too low for metals' oxides. It orders only 24 of 35 clear pairs of films rightly, and wrongly makes nitride faster than silica in dilute HF, and Ge slower than Si in H₂O₂.", "A metal starts with at most four neighbours here, fewer than it has in many solids, and so may react far more easily than its film. Its levels include its uptake of water, which is taken to be fast, so they aren't like for like with a nonmetal's. It can take up only the case's own few waters, which it shares with any second metal, so it may still have too few."], "members": [{"member": "In(OH)₂(H₂O)–OIn(OH)₂(H₂O)", "ωB97M-V": -19.2, "PBE0-D3(BJ)": -12.3, "r²SCAN-D4": -34.3, "LC-ωPBE-D3(BJ)": -15.5, "ωB97M-V in C-PCM": -40.6}, {"member": "In(OH)₂(H₂O)–OSn(OH)₃", "ωB97M-V": -49.9, "PBE0-D3(BJ)": -33.3, "r²SCAN-D4": -61.2, "LC-ωPBE-D3(BJ)": -44.5, "ωB97M-V in C-PCM": -59.8}], "agreement": {"margin": 4.0, "all methods": {"on_each_member's_sign": {"agree": 2, "disagree": 0}, "on_each_pair's_order": {"agree": 1, "disagree": 0}}, "PBE0-D3(BJ) against ωB97M-V": {"on_each_member's_sign": {"agree": 2, "disagree": 0}, "on_each_pair's_order": {"agree": 1, "disagree": 0}, "mean_difference": 11.8, "mean_absolute_difference_as_percent_of_the_mean_size": 34.0, "mean_absolute_difference_in_changes_between_members_as_percent_of_their_mean_size": 31.6}, "r²SCAN-D4 against ωB97M-V": {"on_each_member's_sign": {"agree": 2, "disagree": 0}, "on_each_pair's_order": {"agree": 1, "disagree": 0}, "mean_difference": -13.2, "mean_absolute_difference_as_percent_of_the_mean_size": 38.2, "mean_absolute_difference_in_changes_between_members_as_percent_of_their_mean_size": 12.4}, "LC-ωPBE-D3(BJ) against ωB97M-V": {"on_each_member's_sign": {"agree": 2, "disagree": 0}, "on_each_pair's_order": {"agree": 1, "disagree": 0}, "mean_difference": 4.55, "mean_absolute_difference_as_percent_of_the_mean_size": 13.2, "mean_absolute_difference_in_changes_between_members_as_percent_of_their_mean_size": 5.5}, "ωB97M-V in C-PCM against ωB97M-V": {"on_each_member's_sign": {"agree": 2, "disagree": 0}, "on_each_pair's_order": {"agree": 1, "disagree": 0}, "mean_difference": -15.7, "mean_absolute_difference_as_percent_of_the_mean_size": 45.3, "mean_absolute_difference_in_changes_between_members_as_percent_of_their_mean_size": 37.5}}}, {"quantity": "the free energy of the whole reaction with the neutral reagent, between separate molecules with no explicit water at 25 °C, in kJ/mol", "methods_and_checks": ["Each cluster is a free molecule, whose name gives the bond that breaks after a dash, or as atoms 1 and 2 of its SMILES, and one step's rate isn't a film's etch rate. The functionals' values are def2-TZVPD single points by PySCF 2.15.1, in SMD water unless another continuum is named, on B3LYP-D4's structures, which a learned potential proposed, and with B3LYP-D4's vibrations. Any CCSD(T) is Psi4 1.11's DLPNO, with MP2's correction to the basis limit and ωB97M-V's solvation. The separate reactants are the cluster alone, and the etchant with its waters, each at 1 mol/L but for water, which is pure.", "Against eight measured equilibria, ωB97M-V's net reactions are 28 kJ/mol (109%) too favourable for the four in which HF replaces a borate's OH, and 6 (47%) off on average for the rest."], "members": [{"member": "In(OH)₂(H₂O)–OIn(OH)₂(H₂O)", "note": "The form of [OH][In]([OH])(<-[OH2])[O][In]([OH])([OH])<-[OH2] that is used has OH(In) and OH(In)(In) in place of the named form's O(In)(In) and OH₂(In), since none was found that is clearly lower by ωB97M-V.", "ωB97M-V": 30.0, "PBE0-D3(BJ)": 34.8, "r²SCAN-D4": 37.1, "LC-ωPBE-D3(BJ)": 31.7, "CCSD(T)": 29.2, "ωB97M-V in C-PCM": 39.4}, {"member": "In(OH)₂(H₂O)–OZn(OH)(H₂O)₂", "note": "The form of [OH][Zn](<-[OH2])(<-[OH2])[O][In]([OH])([OH])<-[OH2] that is used has OH(In) and OH(In)(Zn) in place of the named form's O(In)(Zn) and OH₂(In), since none was found that is clearly lower by ωB97M-V.", "ωB97M-V": 57.3, "PBE0-D3(BJ)": 64.5, "r²SCAN-D4": 64.8, "LC-ωPBE-D3(BJ)": 61.2, "CCSD(T)": 54.2, "ωB97M-V in C-PCM": 79.0}, {"member": "In(OH)₂(H₂O)–OSn(OH)₃", "ωB97M-V": -1.9, "PBE0-D3(BJ)": 1.1, "r²SCAN-D4": 1.7, "LC-ωPBE-D3(BJ)": -0.6, "CCSD(T)": 2.1, "ωB97M-V in C-PCM": 3.3}], "agreement": {"margin": 4.0, "all methods": {"on_each_member's_sign": {"agree": 2, "disagree": 0, "too_close_to_tell": 1}, "on_each_pair's_order": {"agree": 3, "disagree": 0}}, "PBE0-D3(BJ) against ωB97M-V": {"on_each_member's_sign": {"agree": 2, "disagree": 0, "too_close_to_tell": 1}, "on_each_pair's_order": {"agree": 3, "disagree": 0}, "mean_difference": 5.0, "mean_absolute_difference_as_percent_of_the_mean_size": 16.8, "mean_absolute_difference_in_changes_between_members_as_percent_of_their_mean_size": 7.1}, "r²SCAN-D4 against ωB97M-V": {"on_each_member's_sign": {"agree": 2, "disagree": 0, "too_close_to_tell": 1}, "on_each_pair's_order": {"agree": 3, "disagree": 0}, "mean_difference": 6.07, "mean_absolute_difference_as_percent_of_the_mean_size": 20.4, "mean_absolute_difference_in_changes_between_members_as_percent_of_their_mean_size": 6.6}, "LC-ωPBE-D3(BJ) against ωB97M-V": {"on_each_member's_sign": {"agree": 2, "disagree": 0, "too_close_to_tell": 1}, "on_each_pair's_order": {"agree": 3, "disagree": 0}, "mean_difference": 2.3, "mean_absolute_difference_as_percent_of_the_mean_size": 7.7, "mean_absolute_difference_in_changes_between_members_as_percent_of_their_mean_size": 4.4}, "CCSD(T) against ωB97M-V": {"on_each_member's_sign": {"agree": 2, "disagree": 0, "too_close_to_tell": 1}, "on_each_pair's_order": {"agree": 3, "disagree": 0}, "mean_difference": 0.0333, "mean_absolute_difference_as_percent_of_the_mean_size": 8.9, "mean_absolute_difference_in_changes_between_members_as_percent_of_their_mean_size": 12.0}, "ωB97M-V in C-PCM against ωB97M-V": {"on_each_member's_sign": {"agree": 2, "disagree": 0, "too_close_to_tell": 1}, "on_each_pair's_order": {"agree": 3, "disagree": 0}, "mean_difference": 12.1, "mean_absolute_difference_as_percent_of_the_mean_size": 40.7, "mean_absolute_difference_in_changes_between_members_as_percent_of_their_mean_size": 27.9}}}]}